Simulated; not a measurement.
{"material": "amorphous SiO₂/largely crystalline HfO₂ with an oxide layer of 50% Yb and 50% Zr, at 3.6×10¹⁴ cations/cm²", "family": "thinner and thicker dipole layers between amorphous silica and largely crystalline hafnia", "design": {"dopant": "Zr", "codopant": "Yb", "share": 50, "cations": 4}, "added_cations_1e14_per_cm2": {"Yb": 1.81, "Zr": 1.81}, "method": "Learned potentials made this structure. NEP89 quenched the two films, and PET-MAD relaxed them, and then, with every mass set to 25 u, melted the middle of the stack at 5000 K, held it at 3200 K for 4.5 ps, cooled it to 1400 K in 9 ps and then to 100 K, and relaxed it. r²SCAN in VASP at 420 eV (PAW, Γ point, dipole correction) then relaxed it for up to 12 steps, towards 0.12 eV/Å. Atoms tagged 0 stayed where the potentials put them, and those tagged 2 moved as one body. A threshold shift is the vacuum step of a blank, which is the same stack with a layer of HfO₂, less this stack's. The learned potential is poor for open 4f shells, so it melted Lu in place of Yb, and only the DFT relaxation tells the two apart. There Yb is trivalent, with its 4f electrons held in the core, so their levels are left out of the gap. Our DFT code has no PAW file of Eu, Gd or Yb with 4f in the core, so VASP calculated these cells. The undoped ones are our DFT code's. The blank's layer has as many cations as this one. What HSE06 adds to the blank is taken from a blank with eight. No cell was tested for whether bonds still join the silica to the hafnia.", "check_against_measurements": "At this dose the method failed its check. With La, Al and Y, mean shifts from the blank were 0.165 V off, where predicting no shift gives 0.166, though the three came out in the measured order. From the stack with no layer, which wasn't the check's zero, they were 0.05 V off. The measured values were interpolated or scaled from other doses, and the other elements and quantities are unchecked at this one. No measured shift was compared for Yb. No measured shift was compared for Zr.", "limits": "There is no silicon channel, gate metal or fixed charge, and the layer was put at the interface by hand. The potentials have no explicit long-range electrostatics. PET-MAD's energies favour large dipoles more than r²SCAN's do, so it probably exaggerates differences between layers. The slab's free faces can set its gap. The melt's height is fixed by an assumed volume for each oxide, which the added thickness mostly repeats.", "note": "This is one small glass. Its step scatters from glass to glass by 0.6 to 1.2 V, depending on the layer, so only the mean of many is a prediction. A state's shares are of its weight inside VASP's PAW spheres, and another division would give other shares.", "zero_of_the_shifts": "The blank only adds HfO₂ to HfO₂, which should shift nothing, yet its vacuum step lies 0.21 ± 0.05 V from that of the stack with no layer, for an unknown cause. So the zero of these shifts is unsure by about that much, and those from the blank were mostly more negative than the measured ones. This layer's mean shift is negative from the blank and positive from the stack with no layer, so the calculation doesn't show which way it moves a threshold.", "threshold_shift_of_all_cells_V": {"mean": -0.121, "standard_error": 0.069, "cells": 128, "mean_from_the_stack_with_no_layer": 0.092}, "r2SCAN": {"vacuum_step_hafnia_less_silica_eV": -1.936, "slab_gap_eV": 3.771, "highest_filled_state_shares": {"Si": 0.01, "O": 0.94, "Hf": 0.0, "Yb": 0.04, "Zr": 0.01}, "lowest_empty_state_shares": {"Si": 0.0, "O": 0.14, "Hf": 0.86, "Yb": 0.0, "Zr": 0.0}, "threshold_shift_V": 0.405, "largest_force_left_eV_per_angstrom": 0.138, "dopants": {"Yb": {"effective_coordination_number": 5.16, "oxygen_bond_angstrom": 2.215, "share_of_its_oxygens_on_Si": 0.8, "share_of_its_oxygens_on_Hf": 0.2}, "Zr": {"effective_coordination_number": 4.57, "oxygen_bond_angstrom": 2.059, "share_of_its_oxygens_on_Si": 0.67, "share_of_its_oxygens_on_Hf": 0.33}}, "Si_O_Si_bridges": 42, "oxygens_on_one_Si": 13, "O_O_bonds": 0}, "structure_from_the_learned_potentials": {"cell_angstrom": [10.5, 10.5, 28.0], "elements": "Si O O Si O O O O O O O O O O Si O O O O Si O Si O Si O O O Si O O Si O Si Si O O O O O Si O O Si Si Si Si Si O O O O O O Si Si O O O Si Si Si Si O O O O O O Si Si O O O O Hf O O Hf Hf O O Hf O O O O O Hf Hf O O Hf Hf O O Hf O O O O O Hf O O O Hf Hf Hf O O Hf O O O Hf O O O O O O O O Hf O Hf Hf Hf Hf O O O O O O O O Hf Hf Hf Hf O O O O Yb O Yb Zr O Zr O O O O", "tags": "10011111001101001000000010101101100110010001010000011001001111001111100122122122222111111222112121112121222112121222112211221121211122121222111111111111111", "positions_angstrom": [[5.742, 5.434, 9.998], [6.033, 1.217, 6.399], [3.886, 8.082, 8.715], [4.447, 3.534, 12.116], [8.678, 3.532, 11.568], [1.446, 6.976, 12.204], [10.107, 0.98, 9.646], [7.346, 5.491, 10.248], [4.447, 2.524, 8.126], [1.002, 2.716, 5.362], [6.31, 1.433, 16.683], [8.461, 9.917, 13.377], [8.086, 0.843, 8.085], [0.056, 9.235, 11.821], [3.244, 1.565, 8.655], [6.092, 9.52, 7.931], [2.784, 3.713, 11.87], [9.304, 9.105, 8.134], [6.905, 5.936, 6.128], [1.547, 9.244, 5.966], [5.449, 5.414, 8.378], [9.769, 4.477, 8.595], [0.288, 3.91, 7.494], [2.596, 6.413, 6.089], [7.165, 7.876, 11.901], [10.462, 9.365, 5.687], [8.374, 9.842, 10.491], [6.982, 0.121, 7.101], [2.257, 5.238, 14.337], [5.165, 4.11, 10.763], [2.14, 1.703, 5.977], [1.047, 4.922, 16.719], [3.87, 4.95, 14.668], [4.805, 9.402, 8.902], [7.857, 9.764, 6.033], [9.199, 5.832, 12.298], [1.486, 8.007, 9.854], [8.753, 5.523, 7.904], [1.642, 5.239, 5.491], [2.023, 2.282, 11.47], [5.622, 3.816, 6.226], [9.032, 7.354, 6.07], [8.516, 5.862, 6.34], [9.215, 10.136, 11.89], [4.952, 2.414, 6.575], [9.593, 2.31, 10.66], [9.152, 8.893, 6.498], [4.192, 6.049, 6.069], [2.104, 0.169, 5.425], [2.278, 7.878, 5.384], [9.487, 4.816, 5.48], [2.806, 1.78, 10.158], [2.699, 9.302, 11.863], [5.515, 5.344, 6.742], [2.284, 7.912, 8.466], [5.338, 9.385, 10.428], [2.138, 6.531, 7.644], [2.01, 1.713, 7.613], [9.014, 10.422, 9.091], [1.426, 8.39, 11.464], [0.829, 5.03, 15.102], [8.701, 5.054, 10.977], [3.814, 0.082, 8.493], [1.738, 9.137, 7.569], [9.092, 3.168, 9.254], [9.326, 1.26, 11.96], [5.111, 6.749, 10.735], [2.07, 1.254, 12.665], [5.641, 8.13, 11.435], [0.465, 4.179, 5.904], [3.65, 2.209, 5.627], [5.095, 8.692, 12.892], [7.291, 10.092, 22.572], [2.043, 3.081, 22.589], [7.465, 8.461, 18.453], [2.043, 10.086, 22.577], [4.486, 6.578, 22.638], [2.268, 8.189, 18.514], [5.915, 3.081, 21.097], [9.73, 3.085, 22.635], [7.29, 3.089, 22.565], [0.67, 10.087, 21.105], [9.732, 6.588, 22.629], [0.074, 4.069, 14.055], [6.231, 8.324, 16.819], [8.864, 10.217, 18.852], [0.901, 3.1, 19.038], [4.92, 2.923, 17.182], [7.405, 4.68, 18.546], [2.043, 6.588, 22.587], [4.486, 3.076, 22.633], [0.672, 3.088, 21.114], [1.958, 4.764, 18.538], [8.798, 0.783, 16.502], [10.055, 4.836, 20.82], [4.974, 10.131, 16.471], [2.079, 8.334, 20.625], [1.251, 10.063, 18.977], [6.267, 10.087, 18.832], [0.605, 2.953, 11.056], [7.327, 8.336, 20.62], [10.134, 6.856, 17.08], [10.054, 8.337, 20.814], [0.822, 6.6, 18.902], [2.082, 4.839, 20.632], [8.585, 8.336, 22.202], [3.335, 1.329, 22.21], [7.608, 1.338, 18.394], [3.904, 1.054, 17.534], [7.329, 4.844, 20.616], [2.138, 1.517, 18.447], [4.486, 10.079, 22.636], [8.612, 6.225, 18.16], [9.732, 10.086, 22.628], [8.582, 1.336, 22.199], [7.326, 1.337, 20.614], [8.518, 3.112, 18.226], [3.331, 3.354, 18.351], [10.054, 1.34, 20.815], [4.799, 1.33, 20.814], [3.972, 3.629, 15.594], [7.396, 6.6, 14.573], [4.804, 4.832, 20.822], [3.335, 8.328, 22.211], [3.769, 10.35, 14.914], [4.993, 6.755, 17.225], [8.582, 4.836, 22.202], [10.256, 10.13, 17.385], [5.916, 10.082, 21.103], [6.082, 2.923, 18.978], [3.849, 8.679, 17.458], [8.958, 8.479, 16.974], [2.079, 1.341, 20.626], [4.802, 8.33, 20.82], [10.174, 6.221, 15.182], [7.292, 6.588, 22.581], [7.623, 2.909, 14.495], [0.673, 6.587, 21.11], [5.921, 6.582, 21.108], [3.338, 4.83, 22.216], [7.784, 1.046, 14.844], [6.19, 6.743, 18.978], [3.322, 6.335, 18.336], [0.975, 1.138, 16.969], [0.985, 8.416, 16.992], [8.443, 4.824, 14.044], [6.381, 10.098, 14.893], [0.853, 5.066, 12.142], [7.023, 8.332, 13.841], [4.371, 6.281, 15.412], [3.734, 0.095, 12.976], [10.099, 5.295, 10.023], [4.694, 4.634, 13.3], [4.694, 1.974, 12.461], [5.918, 4.814, 17.185]]}, "structure_after_r2SCAN": {"cell_angstrom": [10.5, 10.5, 28.0], "elements": "Si O O Si O O O O O O O O O O Si O O O O Si O Si O Si O O O Si O O Si O Si Si O O O O O Si O O Si Si Si Si Si O O O O O O Si Si O O O Si Si Si Si O O O O O O Si Si O O O O Hf O O Hf Hf O O Hf O O O O O Hf Hf O O Hf Hf O O Hf O O O O O Hf O O O Hf Hf Hf O O Hf O O O Hf O O O O O O O O Hf O Hf Hf Hf Hf O O O O O O O O Hf Hf Hf Hf O O O O Yb O Yb Zr O Zr O O O O", "tags": "10011111001101001000000010101101100110010001010000011001001111001111100122122122222111111222112121112121222112121222112211221121211122121222111111111111111", "positions_angstrom": [[5.771, 5.452, 9.975], [6.033, 1.217, 6.399], [3.886, 8.082, 8.715], [4.502, 3.542, 12.006], [8.7, 3.611, 11.585], [1.502, 7.074, 12.214], [10.046, 0.983, 9.752], [7.375, 5.526, 10.232], [4.447, 2.524, 8.126], [1.002, 2.716, 5.362], [6.53, 1.649, 16.46], [8.618, 9.775, 13.321], [8.086, 0.843, 8.085], [0.178, 9.365, 11.729], [3.244, 1.565, 8.655], [6.092, 9.52, 7.931], [2.828, 3.714, 11.812], [9.304, 9.105, 8.134], [6.905, 5.936, 6.128], [1.547, 9.244, 5.966], [5.449, 5.414, 8.378], [9.769, 4.477, 8.595], [0.288, 3.91, 7.494], [2.596, 6.413, 6.089], [7.177, 7.855, 11.945], [10.462, 9.365, 5.687], [8.373, 9.804, 10.486], [6.982, 0.121, 7.101], [2.395, 5.352, 14.11], [5.198, 4.086, 10.647], [2.14, 1.703, 5.977], [1.236, 5.112, 16.491], [4.0, 5.118, 14.458], [4.805, 9.402, 8.902], [7.857, 9.764, 6.033], [9.287, 5.934, 12.228], [1.482, 7.984, 9.843], [8.753, 5.523, 7.904], [1.642, 5.239, 5.491], [2.039, 2.276, 11.491], [5.622, 3.816, 6.226], [9.032, 7.354, 6.07], [8.516, 5.862, 6.34], [9.265, 10.109, 11.836], [4.952, 2.414, 6.575], [9.554, 2.349, 10.722], [9.152, 8.893, 6.498], [4.192, 6.049, 6.069], [2.104, 0.169, 5.425], [2.278, 7.878, 5.384], [9.487, 4.816, 5.48], [2.774, 1.776, 10.15], [2.806, 9.367, 11.738], [5.515, 5.344, 6.742], [2.284, 7.912, 8.466], [5.374, 9.368, 10.423], [2.138, 6.531, 7.644], [2.01, 1.713, 7.613], [9.0, 10.42, 9.092], [1.513, 8.462, 11.422], [0.982, 5.142, 14.888], [8.738, 5.125, 10.956], [3.814, 0.082, 8.493], [1.738, 9.137, 7.569], [9.099, 3.176, 9.281], [9.17, 1.27, 12.046], [5.128, 6.742, 10.749], [2.152, 1.266, 12.699], [5.662, 8.125, 11.453], [0.465, 4.179, 5.904], [3.65, 2.209, 5.627], [5.125, 8.715, 12.903], [7.612, 10.316, 22.204], [2.364, 3.305, 22.221], [7.749, 8.673, 18.076], [2.364, 10.309, 22.209], [4.807, 6.802, 22.27], [2.541, 8.406, 18.16], [6.236, 3.305, 20.73], [10.051, 3.308, 22.267], [7.611, 3.312, 22.198], [0.991, 10.31, 20.738], [10.053, 6.812, 22.261], [0.203, 4.142, 13.908], [6.517, 8.545, 16.396], [9.154, 10.458, 18.457], [1.181, 3.325, 18.698], [5.175, 3.136, 16.939], [7.68, 4.914, 18.184], [2.363, 6.812, 22.22], [4.807, 3.3, 22.265], [0.993, 3.311, 20.746], [2.279, 4.972, 18.216], [9.015, 0.934, 16.083], [10.376, 5.059, 20.452], [5.246, 10.376, 16.257], [2.4, 8.557, 20.258], [1.506, 10.281, 18.614], [6.555, 10.291, 18.465], [0.588, 2.913, 11.142], [7.648, 8.559, 20.253], [10.413, 7.064, 16.797], [10.374, 8.561, 20.446], [1.12, 6.82, 18.582], [2.403, 5.062, 20.265], [8.906, 8.56, 21.835], [3.656, 1.552, 21.843], [7.902, 1.574, 18.006], [4.14, 1.288, 17.261], [7.65, 5.067, 20.249], [2.373, 1.735, 18.103], [4.806, 10.302, 22.268], [8.889, 6.478, 17.892], [10.053, 10.31, 22.261], [8.903, 1.56, 21.832], [7.646, 1.56, 20.246], [8.776, 3.358, 17.783], [3.626, 3.55, 18.143], [10.375, 1.563, 20.448], [5.12, 1.553, 20.446], [4.09, 3.86, 15.463], [7.525, 6.661, 14.587], [5.125, 5.056, 20.455], [3.655, 8.552, 21.843], [3.883, 10.429, 14.841], [5.263, 6.966, 16.874], [8.903, 5.059, 21.835], [10.52, 10.345, 16.98], [6.237, 10.306, 20.735], [6.401, 3.177, 18.659], [4.193, 8.88, 17.252], [9.232, 8.672, 16.64], [2.4, 1.564, 20.258], [5.123, 8.553, 20.452], [10.346, 6.35, 14.942], [7.613, 6.811, 22.214], [7.708, 3.06, 14.3], [0.994, 6.81, 20.743], [6.242, 6.806, 20.74], [3.658, 5.053, 21.848], [8.033, 1.193, 14.392], [6.466, 6.988, 18.61], [3.587, 6.544, 17.947], [1.22, 1.362, 16.612], [1.26, 8.612, 16.648], [8.577, 4.938, 13.967], [6.504, 10.427, 14.577], [0.951, 5.162, 11.996], [7.08, 8.401, 13.872], [4.529, 6.487, 15.111], [3.864, 0.125, 12.91], [10.149, 5.303, 9.993], [4.816, 4.692, 13.123], [4.781, 1.994, 12.371], [6.164, 5.032, 16.871]]}, "run_times": ["melt and quench of 2 cells with the learned potential PET-MAD, 64 runs (155 atoms): 2,494 to 3,785 s each on 4 vCPUs (AMD EPYC, Intel Xeon).", "r²SCAN relaxation in VASP, 128 runs (155 atoms): 905 to 5,719 s each on 16 vCPUs (AMD EPYC, Intel Xeon).", "HSE06 single point in VASP, 4 runs (155 atoms): 1,157 to 1,692 s each on 16 vCPUs (AMD EPYC, Intel Xeon)."]}